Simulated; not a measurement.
{"formula": "Sr2In2O5", "space_group": "Ima2", "property": "effective masses", "method": {"name": "r²SCAN without spin–orbit coupling or phonons, as the bare bands' conductivity masses, averaged over each edge's carriers at 300 K", "program": "The DFT code and BoltzTraP2 26.3.1", "known_error": "In our tests against HSE06 with spin–orbit coupling, r²SCAN's mean masses were 8% off for the electrons of 12 semiconductors and 13% off for the holes of nine, which were mostly too light."}, "notes": ["A carrier's mass is the harmonic mean over directions.", "The distance to the next band is the least at one k-point, among the states within 0.1 eV of the edge.", "Values are capped at 50 mₑ. A heavier mass is only rough, and the interpolation's noise can make it far too light.", "The remaining notes are on the crystal's structure and ground state.", "The gap of an oxide of Zn, Cd, In or tetravalent Sn in r²SCAN is often half the real one."], "structure": {"cell": {"a": 15.86, "b": 6.066, "c": 5.836}, "sites": [["Sr", "8c", 0.107, 0.0251, 0], ["In", "4a", 0, 0, 0.4864], ["In", "4b", 0.25, 0.5634, 0.028], ["O", "4b", 0.25, 0.6177, 0.3858], ["O", "8c", 0.0162, 0.7441, 0.2403], ["O", "8c", 0.1385, 0.0781, 0.4435]], "relaxed_in": "r²SCAN", "starting_structure": "a measured one from the Crystallography Open Database"}, "values": {"electron_mass_mₑ": 0.33, "electron_masses_by_direction_mₑ": {"along c": 0.33, "along a": 0.33, "along b": 0.35}, "electron_density_of_states_mass_mₑ": 0.33, "effective_density_of_conduction_states_at_300_K_per_cm3": 4.7e+18, "conduction_bottom_at": "Γ", "distance_to_the_next_conduction_band_eV": 2.71, "hole_mass_mₑ": 0.77, "hole_masses_by_direction_mₑ": {"along c": 0.41, "along b": 0.67, "along a": "over 50"}, "hole_density_of_states_mass_mₑ": 2.0, "effective_density_of_valence_states_at_300_K_per_cm3": 7e+19, "valence_top_at": "Γ", "distance_to_the_next_valence_band_eV": 0.68}, "ground_state": {"method": "r²SCAN", "program": "dft", "energy_above_hull_meV_per_atom": 47, "magnetic_order": "none"}, "notes_on_the_results": {"notes": ["Holes, whose edge lies at Γ: 0.41 mₑ along c, 0.67 along b and 37000 along a, with a harmonic mean of 0.77. Their density-of-states mass, with all bands and valleys, is 1.99 mₑ. At the edge's own wavevector, the next band lies 0.75 eV lower. Among the states within 0.1 eV of the edge, that vertical distance falls to about 0.68 eV."]}, "run_times": {"this_property": ["r²SCAN single point with band energies, 6 runs (18 atoms, 32 k-points): from 17 s (bands at 102 k-points) to 70 s (bands at 320 k-points) on 16 vCPUs, summing to 4.3 min.", "r²SCAN single point with band energies (18 atoms, 32 k-points, bands at 1 k-point): 15 s on 4 vCPUs (Intel Xeon).", "BoltzTraP2, band interpolation and Boltzmann transport (18 atoms, 2 bands, 506 irreducible k-points): 12 s on 4 vCPUs (Intel Xeon).", "Together these used 70 vCPU-minutes."]}}